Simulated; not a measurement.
{"formula": "La2Ir2Zn3", "space_group": "C2/m", "property": "Bader charges", "method": {"name": "r²SCAN, with Bader's analysis of the density", "program": "our DFT code", "known_error": "In our tests on over 100 crystals, our DFT code's and VASP's mean charges of an element differed by 0.01 e in the median, and by about 0.3 e at most, in perchlorates, where our DFT code's match a calculation with all the electrons."}, "notes": ["Sites are numbered by element in the order of the structure's list, and are given only where an element's atoms differ by 0.05 e or more.", "A Bader charge is not an oxidation state: in a salt it's usually smaller, and in an alloy it also counts how the atoms share the space.", "Our own script averages the atoms' charges, and gives any maximum of the density on a bond between two like atoms of a non-metal or metalloid to those atoms.", "Electrons between the atoms, as in an electride, count as an atom's unless the density has a maximum there.", "The values leave out spin–orbit coupling."], "values": {"mean_charges_e": {"La": 1.41, "Ir": -1.41, "Zn": 0.0}, "charges_of_unlike_sites_e": {"Zn1": 0.16, "Zn2": -0.09}, "mean_basin_volumes_Å3": {"La": 22.0, "Ir": 24.4, "Zn": 16.4}}, "structure": {"cell": {"a": 10.13, "b": 4.127, "c": 7.43, "beta": 114.09}, "sites": [["La", "4i", 0.358, 0, 0.2359], ["Ir", "4i", 0.3689, 0, 0.8048], ["Zn", "2a", 0, 0, 0], ["Zn", "4i", 0.1504, 0, 0.4424]], "relaxed_in": "r²SCAN", "starting_structure": "a calculated one from the Alexandria database"}, "ground_state": {"method": "r²SCAN", "program": "our DFT code", "energy_above_hull_meV_per_atom": 16, "magnetic_order": "none"}, "run_times": {"this_property": ["Our DFT code, r²SCAN single point with Bader charges (7 atoms, 735 k-points): 14 s on 16 vCPUs (AMD EPYC)."]}}